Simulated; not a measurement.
{"formula": "Pd2HfAl", "space_group": "Fm-3m", "property": "phonon spectrum", "method": {"name": "harmonic phonons by finite displacements in r²SCAN", "program": "The DFT code for the forces and phonopy 4.13 for the interpolation, with our own scripts for the force constants and sums", "known_error": "In our tests on crystals that r²SCAN makes metals without moments, the entropy at 298 K was typically 2% from the measured one and at worst 13% too low (13 crystals), the highest optical frequency at Γ, without any longitudinal shift, typically 4% and at worst 14% (14), and the zone's boundary wasn't tested."}, "notes": ["The force constants are from frozen waves at 6 distinct wavevectors, on a superlattice that is at least 12 Å across.", "The electrons are smeared by 0.15 eV, which weakens any anomaly that comes from the Fermi surface.", "The sums over the modes are given whether or not the crystal survives to each temperature, and leave out anharmonicity, thermal expansion and the electrons' part.", "The k-points can move a metal's low modes far: in our tests a denser mesh raised one by half in one metal, and made a large imaginary one real in another.", "An instability that the Fermi surface causes between the calculated wavevectors could be missed, as could a weak one to a uniform strain.", "The Debye temperature is that of a Debye spectrum with the same mean frequency, and can lie far from the usual one, which rests on the sound waves.", "The dispersion's lines are in the reciprocal axes of the conventional cell, and run from Γ up to the wave that doubles the primitive cell. A point with * is interpolated, which is least sure for the lowest branches, and can make a real mode imaginary.", "The values leave out spin–orbit coupling."], "values": {"has_imaginary_modes": false, "highest_frequency_cm-1": 266, "optical_frequencies_at_gamma_cm-1": [74, 74, 74, 148, 148, 148, 238, 238, 238], "frequencies_at_zone_boundary_cm-1": {"L": [36, 36, 85, 85, 87, 107, 141, 141, 150, 236, 236, 249], "X": [55, 55, 68, 99, 99, 110, 127, 139, 139, 246, 246, 266]}, "dispersion_cm-1": {"(ζ, 0, 0)": {"ζ = 0": [0, 0, 0, 74, 74, 74, 148, 148, 148, 238, 238, 238], "ζ = 1/4*": [13, 13, 52, 77, 84, 84, 145, 145, 149, 237, 238, 238], "ζ = 1/2": [31, 31, 78, 90, 100, 100, 138, 138, 145, 240, 240, 243], "ζ = 3/4*": [47, 47, 73, 103, 103, 110, 130, 137, 137, 244, 244, 258], "ζ = 1": [55, 55, 68, 99, 99, 110, 127, 139, 139, 246, 246, 266]}, "(ζ, ζ, 0)": {"ζ = 0": [0, 0, 0, 74, 74, 74, 148, 148, 148, 238, 238, 238], "ζ = 1/4*": [11, 27, 57, 79, 87, 99, 142, 146, 147, 236, 239, 239], "ζ = 1/2": [21, 57, 76, 82, 95, 114, 130, 146, 149, 237, 246, 248], "ζ = 3/4*": [44, 68, 80, 83, 93, 116, 123, 142, 148, 243, 250, 259], "ζ = 1": [55, 55, 68, 99, 99, 110, 127, 139, 139, 246, 246, 266]}, "(ζ, ζ, ζ)": {"ζ = 0": [0, 0, 0, 74, 74, 74, 148, 148, 148, 238, 238, 238], "ζ = 1/8*": [10, 10, 41, 78, 78, 85, 147, 147, 147, 237, 237, 238], "ζ = 1/4*": [23, 23, 64, 84, 84, 107, 144, 144, 144, 236, 236, 241], "ζ = 3/8*": [33, 33, 79, 85, 85, 112, 142, 142, 147, 236, 236, 246], "ζ = 1/2": [36, 36, 85, 85, 87, 107, 141, 141, 150, 236, 236, 249]}}, "density_of_states": {"bin_width_cm-1": 20, "percent_of_modes": [1, 6, 8, 9, 17, 9, 11, 14, 0, 0, 0, 7, 17, 1]}, "mean_frequency_cm-1": 134, "mean_frequency_by_element_cm-1": {"Pd": 91, "Hf": 116, "Al": 236}, "debye_temperature_of_the_mean_frequency_K": 257, "widest_gap_cm-1": 82, "branch_groups": [{"branches": 9, "range_cm-1": [0, 153], "kinetic_energy_percent": {"Pd": 66, "Hf": 32}}, {"branches": 3, "range_cm-1": [235, 266], "kinetic_energy_percent": {"Al": 94}}], "zero_point_energy_meV_per_atom": 24.9, "vibrational_free_energy_meV_per_atom": {"50 K": 24, "100 K": 17, "200 K": -8, "298 K": -45, "600 K": -202, "1000 K": -470}, "vibrational_entropy_J_per_K_mol_atoms": {"50 K": 7.0, "100 K": 17.0, "200 K": 31.4, "298 K": 40.7, "600 K": 57.8, "1000 K": 70.4}, "isochoric_heat_capacity_J_per_K_mol_atoms": {"50 K": 10.6, "100 K": 18.1, "200 K": 22.7, "298 K": 23.9, "600 K": 24.7, "1000 K": 24.8}, "isochoric_specific_heat_at_298_K_J_per_g_K": 0.228, "mean_on_site_force_constant_N_per_m": {"Pd": 61, "Hf": 167, "Al": 91}, "rms_displacement_along_one_axis_at_298_K_Å": {"Pd": 0.148, "Hf": 0.119, "Al": 0.115}, "rms_displacement_along_one_axis_at_0_K_Å": {"Pd": 0.047, "Hf": 0.034, "Al": 0.054}}, "measured": ["Measured: Debye temperature 182 K (polycrystal, calorimetric, T³ term of the low-temperature heat capacity).", "Measured: Debye temperature 177 K (cubic Heusler, calorimetric, heat capacity)."], "structure": {"cell": {"a": 6.386}, "sites": [["Pd", "8c", 0.25, 0.25, 0.25], ["Hf", "4a", 0, 0, 0], ["Al", "4b", 0.5, 0.5, 0.5]], "relaxed_in": "r²SCAN", "starting_structure": "a calculated one from the Materials Project"}, "ground_state": {"method": "r²SCAN", "program": "dft", "energy_above_hull_meV_per_atom": 0, "magnetic_order": "none"}, "notes_on_the_results": {"notes": ["The zone's boundary is listed only where a wave doubles the cell. The softest mode there has 71% of its kinetic energy on Pd and 29% on Hf, and moves the atoms mostly across the wavevector. Pd moves furthest."]}, "run_times": {"this_property": ["r²SCAN single point (4 atoms, 3,456 k-points): 8 s on 4 vCPUs (AMD EPYC).", "r²SCAN single point, 11 runs: from 36 s (4 atoms, 3,456 k-points) to 2.5 min (16 atoms, 864 k-points) on 16 vCPUs (AMD EPYC), summing to 16 min.", "phonopy, phonon spectrum and thermal properties from given force constants (4 atoms): 2 s on 4 vCPUs (AMD EPYC).", "phonopy, phonon density of states from given force constants (4 atoms): 3 s on 4 vCPUs (AMD EPYC).", "phonopy, phonon dispersion from given force constants (4 atoms): 2 s on 4 vCPUs (AMD EPYC).", "Together these used 4.4 vCPU-hours."]}}